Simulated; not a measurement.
{"formula": "Bi3NbO7", "space_group": "C222_1", "property": "electric field gradients and quadrupole couplings", "method": {"name": "r²SCAN", "program": "dft", "known_error": "In our tests on 74 crystals, 83 quadrupole couplings of various elements lay typically 10% from the measured ones, and within 25% four times in five, though small ones can be far off."}, "notes": ["The gradients are for atoms at rest. Vzz is the tensor's principal value of largest size. A coupling is the size of eQVzz/h, for the isotope's tabulated quadrupole moment Q (Stone, IAEA, INDC(NDS)-0833, 2021, and for Bi arXiv:2503.19488). A site's number counts its element's sites in the structure's order. The gradients are calculated with harder PAW data than usual, which can change the gradients at elements other than Bi by about a tenth.", "Spin–orbit coupling is left out, which can move the gradients at and beside Bi. In our tests it moved some heavy elements' by next to nothing, and Bi's in Bi₂Se₃ by over half.", "The remaining notes are on the crystal's structure and ground state.", "With spin–orbit coupling a gap in r²SCAN is usually too narrow, so it needn't be nearer the real one than the gap without."], "caution": "Some of these results are doubtful; see the notes after them.", "structure": {"cell": {"a": 7.88, "b": 10.916, "c": 7.612}, "sites": [["Bi", "4a", 0.049, 0, 0], ["Bi", "8c", 0.2381, 0.2563, 0.7587], ["Nb", "4a", 0.5068, 0, 0], ["O", "4b", 0, 0.1353, 0.25], ["O", "4b", 0, 0.5542, 0.25], ["O", "4b", 0, 0.8622, 0.25], ["O", "8c", 0.1603, 0.3702, 0.0535], ["O", "8c", 0.2039, 0.385, 0.4614]], "relaxed_in": "r²SCAN", "starting_structure": "a calculated one from the Alexandria database"}, "values": {"sites": {"Bi1": {"Vzz_1e21_V_per_m2": 4.32, "asymmetry": 0.38, "Vzz_axis": "along a", "isotope": "209Bi", "quadrupole_coupling_size_MHz": 44.1, "highest_NQR_line_MHz": 7.26}, "Bi2": {"Vzz_1e21_V_per_m2": -23.0, "asymmetry": 0.75, "Vzz_axis": "at 54° to its shortest bond (to O)", "isotope": "209Bi", "quadrupole_coupling_size_MHz": 234, "highest_NQR_line_MHz": 37.2}, "Nb": {"Vzz_1e21_V_per_m2": -2.02, "asymmetry": 0.96, "isotope": "93Nb", "quadrupole_coupling_size_MHz": 15.6, "highest_NQR_line_MHz": 2.4}, "O1": {"Vzz_1e21_V_per_m2": 0.93, "asymmetry": 0.19, "isotope": "17O", "quadrupole_coupling_size_MHz": 0.578, "highest_NQR_line_MHz": 0.172}, "O2": {"Vzz_1e21_V_per_m2": -0.38, "asymmetry": 0.5, "isotope": "17O", "quadrupole_coupling_size_MHz": 0.234, "highest_NQR_line_MHz": 0.067}, "O3": {"Vzz_1e21_V_per_m2": -0.44, "asymmetry": 0.04, "isotope": "17O", "quadrupole_coupling_size_MHz": 0.273, "highest_NQR_line_MHz": 0.082}, "O4": {"Vzz_1e21_V_per_m2": 2.94, "asymmetry": 0.66, "isotope": "17O", "quadrupole_coupling_size_MHz": 1.82, "highest_NQR_line_MHz": 0.509}, "O5": {"Vzz_1e21_V_per_m2": -3.18, "asymmetry": 0.95, "isotope": "17O", "quadrupole_coupling_size_MHz": 1.97, "highest_NQR_line_MHz": 0.524}}}, "ground_state": {"method": "r²SCAN", "program": "dft", "energy_above_hull_meV_per_atom": 17, "magnetic_order": "none"}, "notes_on_the_results": {"notes": ["By Löwdin's projections, Bi1's p orbital along the axis of Vzz holds 0.51 electrons, and the two across it 0.54 each on average; Bi2's p orbital along the axis of Vzz holds 0.57 electrons, and the two across it 0.51 each on average. These counts move charge from anions to cations, so they compare only between sites with like neighbours, and to about 0.03 electron. So small an imbalance says little about the gradient.", "Where the asymmetry is near 1, Vzz's sign and axis say little.", "The remaining notes are on the crystal's structure and ground state.", "The crystal lies 17 meV per atom above another structure of this formula, one built by analogy with a form of Sm₃NbO₇, in space group P-1.", "Without spin–orbit coupling, a wide gap in r²SCAN of an oxide of Bi is typically within about 10% of the measured edge of absorption."]}, "run_times": {"this_property": ["r²SCAN single point with electric field gradients (22 atoms, 128 k-points, 800 eV cutoff): 67 s on 4 vCPUs (AMD EPYC).", "r²SCAN single point (22 atoms, 128 k-points): 31 s on 4 vCPUs (AMD EPYC).", "Together these used 6.5 vCPU-minutes."]}}